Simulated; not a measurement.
{"property": "core-level binding energies and their shifts (XPS)", "surface": "bare β-Si₃N₄(0001)", "species": "iPrOH (isopropanol), after a reaction on the surface. It is split into C3H7O (bonded to the surface's Si) and H (bonded to the surface's N). Within the adsorbate 1 O–H bond opened.", "structure_from": "r²SCAN+rVV10 in our DFT code relaxed it, after a search with a learned potential. That search was for the whole adsorbate and met this product on the way, so other products may lie lower, and the barrier to it wasn't calculated. In that functional it lies at -4.01 eV from the clean slab and the free adsorbate.", "series": ["Core levels of the products of the adsorption of water and the alcohols, ROH, on bare β-Si₃N₄(0001), changing the group R", "Core levels of the products of the adsorption of iPrOH on β-Si₃N₄(0001), changing how the surface is ended"], "slab": "The slab was cut from the bulk crystal, with five atomic planes. Its lowest layers are held at the bulk's places, and their cut bonds are capped with H. Its top was annealed with the learned potential PET-MAD-S 1.6, and r²SCAN+rVV10 then chose among several forms. Here its cell has 45 Si, 60 N, 26 H, 3 C and O in all, on 1.50 nm², which makes 0.67 of the added species per nm². This is the cleaved face, whose threefold Si and twofold N atoms have states in the gap. The crystal's own narrow channels run straight through the slab, to its held back. The clean face is metastable, as a rearranged form of a slab of 123 atoms lies about 1.5 eV lower in r²SCAN+rVV10.", "definition": "A binding energy is the energy that takes one electron out of that atom's core shell, with the other electrons relaxed and the nuclei held, as in the main line of an X-ray photoelectron spectrum (XPS). It counts from the clean face's vacuum level, with the substrate's own lines held where they are on the clean face, as spectra are aligned in practice. A measured spectrum counts from the sample's Fermi level, and so lies several eV lower, so it's the distances between the lines here, the substrate's included, that compare with one. A shift is this line less the other, so that a positive one is a higher binding energy. Its initial-state part is the change in the depth of the shell's Kohn–Sham level without a hole, and its final-state part is the rest, which is negative where the hole is better screened. Satellites, multiplets and vibrations are left out.", "method": "Plane-wave PAW DFT in VASP 6.6.1, in r²SCAN, HSE06 and PBEsol, all on that one structure, with a cutoff of 450 eV, real-space projectors, Gaussian smearing of 0.05 eV, the Γ point, and the Coulomb kernel cut off across the vacuum. The PAW files are Si_GW, N_GW, H, C and O. Each energy is the difference of two self-consistent total energies, with and without the hole (ΔSCF). The hole is spherical and has no spin, and the rest of the core is frozen. The runs have no spin. The electron leaves the slab. Our own classical correction turns the thin slab, with a hole in every cell, into a thick solid with one hole. It treats the hole as a charge in a layered dielectric (after Komsa and Pasquarello, Phys. Rev. Lett. 110, 095505, 2013), whose permittivity is the slab's own answer to a field in r²SCAN. With a hole the bands' fillings are held, with few or no empty bands, so VASP's warnings of too few bands and of their order are expected. The energy is minimised until a step gains under 3 meV, or for at most 16 steps (twice, if those still gain over 30), in PBEsol from the ground state's orbitals, and then in each other functional from the last one's. That aims at the state which grows out of the ground state, though where the hole pulls an empty level down, electrons can drift into it. Charges are Bader's, from critic2, and count the hole's own. They're only a rough guide to a shift, since a hole makes its atom's basin swell, and the border between two atoms of one element moves easily. So a species' gain of Bader electrons overstates what the hole draws from the slab, most of all where its atom is bonded to the surface. A bond here is a distance within about 0.4 Å of the sum of two covalent radii.", "scale": "The calculation gives only differences, so each functional is made to match one measured line of each element, which no shift depends on: O 1s at 539.9 eV in H2O gas (as given by Ozaki et al., 2016); C 1s at 290.84 eV in CH4 gas (as given by Wang and Chong, 2025); Si 2p3/2 at 107.1 eV in SiH4 gas (our estimate from the 107.3 eV that Ozaki et al., 2016 give for Si 2p, which we take for the doublet's centre); N 1s at 405.52 eV in NH3 gas (as given by Jana and Herbert, 2023).", "known_errors": "Our lab check was on OH, water and small molecules on oxides, half of them on TiO₂. r²SCAN missed 14 measured shifts between two lines of one element in one sample by 0.30 eV on average, or 11% of their mean size (HSE06 by 0.31 eV and PBEsol by 0.29 eV), and by 1.1 at most, and had the right sign in 14 of the 14 of 0.2 eV or more. It missed 4 distances between lines of unlike elements by 0.34 eV on average, or 0.16% (HSE06 by 0.26 eV and PBEsol by 0.53 eV), and by 0.5 at most. That met our own marks. It had no case like this one, with such a species on this sort of substrate, so these values' errors may be larger. On the molecules by which we chose the PAW files, r²SCAN's shifts differed on average from those of all-electron PySCF, whose whole core relaxes, by 0.03 eV for O (2%; 8 molecules; 0.05 eV in the final-state part alone), 0.05 eV for C (1%; 10 molecules; 0.03 eV in the final-state part alone), 0.18 eV for Si (7%; 6 molecules; 0.11 eV in the final-state part alone) and 0.04 eV for N (1%; 8 molecules; 0.02 eV in the final-state part alone). In tests on a few insulators and semiconductors, a line moved by 0.03 eV on average and 0.16 at most with the holes twice as far apart, at the same coverage (21 holes, in PBEsol); by 0.03 eV on average and 0.10 at most with a thicker slab (9 holes, in PBEsol); by 0.01 eV on average and 0.08 at most with a finer k-mesh (15 holes, in PBEsol); by 0.03 eV on average and 0.13 at most with a cutoff of 600 eV and exact projectors (9 holes, in r²SCAN). Between our thin slabs of one compound, the distance of the substrate's own lines from each other varies by up to about 0.4 eV (0.7 in SrTiO₃). No shift of a surface species from a free molecule was checked against measurements, and such a one also has the error of the face's vacuum level. The lines are for this coverage, and include the field of the species in the other cells. In three PBEsol tests outside metals, a quarter of the coverage moved a line by 0.14 to 0.37 eV, or 14 to 27% of the species' change to the vacuum level. A line also depends on its structure: bonds 0.02 Å shorter moved one molecule's Hf 4f by 0.22 eV.", "substrate": {"about": "Its own lines are of a hole on one atom near the clean slab's middle, which is only 3 Å under its outermost atoms, moved by their initial-state shifts to the mean of that element's atoms there.", "binding_energy_eV": {"Si 2p3/2": {"r²SCAN": 106.81, "HSE06": 106.81, "PBEsol": 106.73}, "N 1s": {"r²SCAN": 402.64, "HSE06": 402.66, "PBEsol": 402.81}}, "standard_deviation_of_those_atoms'_levels_in_r²SCAN_eV": {"Si": 0.15, "N": 0.25}, "electronic_permittivity_in_the_slab's_middle_in_r²SCAN": 4.3, "change_of_the_vacuum_level_from_the_clean_face's_in_r²SCAN_eV": -0.35}, "lines": [{"line": "O 1s", "atom": "O1", "which_is": "O in C3H7O, bonded to C, and to Si of the surface", "atoms_like_it_with_itself": 1, "bond_lengths_ang": {"C": [1.44], "surface Si": [1.6]}, "height_over_the_clean_face's_outermost_heavy_atom_ang": 1.2, "binding_energy_eV": {"r²SCAN": 536.97, "HSE06": 536.91, "PBEsol": 537.1}, "shifts": [{"from": "free iPrOH's O bonded to H and C", "eV": {"r²SCAN": -1.52, "HSE06": -1.58, "PBEsol": -1.46}, "initial-state_part_in_r²SCAN_eV": 0.45, "final-state_part_in_r²SCAN_eV": -1.97}], "in_r²SCAN": {"bader_charge_without_and_with_the_hole_e": [-1.41, -0.8], "species'_gain_of_bader_electrons_with_the_hole": 0.18, "correction_for_the_hole's_images_already_included_eV": 2.14}}, {"line": "C 1s", "atom": "C2", "which_is": "C in C3H7O, bonded to H, O and 2 C", "atoms_like_it_with_itself": 1, "bond_lengths_ang": {"H": [1.09], "O": [1.44], "C": [1.51, 1.52]}, "height_over_the_clean_face's_outermost_heavy_atom_ang": 2.3, "binding_energy_eV": {"r²SCAN": 291.55, "HSE06": 291.6, "PBEsol": 291.6}, "shifts": [{"from": "free iPrOH's C bonded to H, O and 2 C", "eV": {"r²SCAN": -0.7, "HSE06": -0.71, "PBEsol": -0.71}, "initial-state_part_in_r²SCAN_eV": 0.53, "final-state_part_in_r²SCAN_eV": -1.23}], "in_r²SCAN": {"bader_charge_without_and_with_the_hole_e": [0.52, -0.56], "species'_gain_of_bader_electrons_with_the_hole": 0.12, "correction_for_the_hole's_images_already_included_eV": 2.29}}, {"line": "C 1s", "atom": "C3", "which_is": "C in C3H7O, bonded to 3 H and C", "atoms_like_it_with_itself": 1, "bond_lengths_ang": {"H": [1.09, 1.09, 1.09], "C": [1.51]}, "height_over_the_clean_face's_outermost_heavy_atom_ang": 2.4, "binding_energy_eV": {"r²SCAN": 289.46, "HSE06": 289.45, "PBEsol": 289.49}, "shifts": [{"from": "free iPrOH's C bonded to 3 H and C (the mean of 2 such atoms, at 290.64 eV in r²SCAN, which lie from 290.56 to 290.73)", "eV": {"r²SCAN": -1.19, "HSE06": -1.21, "PBEsol": -1.19}, "initial-state_part_in_r²SCAN_eV": -0.02, "final-state_part_in_r²SCAN_eV": -1.17}], "in_r²SCAN": {"bader_charge_without_and_with_the_hole_e": [0.02, -1.1], "species'_gain_of_bader_electrons_with_the_hole": 0.09, "correction_for_the_hole's_images_already_included_eV": 2.31}}, {"line": "C 1s", "atom": "C4", "which_is": "C in C3H7O, bonded to 3 H and C", "atoms_like_it_with_itself": 1, "bond_lengths_ang": {"H": [1.09, 1.09, 1.09], "C": [1.52]}, "height_over_the_clean_face's_outermost_heavy_atom_ang": 3.5, "binding_energy_eV": {"r²SCAN": 290.07, "HSE06": 290.07, "PBEsol": 290.1}, "shifts": [{"from": "free iPrOH's C bonded to 3 H and C (the mean of 2 such atoms, at 290.64 eV in r²SCAN, which lie from 290.56 to 290.73)", "eV": {"r²SCAN": -0.57, "HSE06": -0.59, "PBEsol": -0.58}, "initial-state_part_in_r²SCAN_eV": 0.38, "final-state_part_in_r²SCAN_eV": -0.95}], "in_r²SCAN": {"bader_charge_without_and_with_the_hole_e": [0.0, -1.1], "species'_gain_of_bader_electrons_with_the_hole": 0.08, "correction_for_the_hole's_images_already_included_eV": 2.48}}, {"line": "Si 2p3/2", "atom": "Si5", "which_is": "surface Si bonded to 3 N, and to O of the species", "atoms_like_it_with_itself": 1, "bond_lengths_ang": {"N": [1.71, 1.74, 1.8], "species O": [1.6]}, "height_over_the_clean_face's_outermost_heavy_atom_ang": -0.2, "binding_energy_eV": {"r²SCAN": 107.25, "HSE06": 107.27, "PBEsol": 107.13}, "shifts": [{"from": "the substrate's own line", "eV": {"r²SCAN": 0.44, "HSE06": 0.46, "PBEsol": 0.41}, "initial-state_part_in_r²SCAN_eV": 0.18, "final-state_part_in_r²SCAN_eV": 0.26}], "in_r²SCAN": {"bader_charge_without_and_with_the_hole_e": [3.12, 3.14], "correction_for_the_hole's_images_already_included_eV": 1.94}}, {"line": "N 1s", "atom": "N6", "which_is": "surface N bonded to H and 2 Si", "atoms_like_it_with_itself": 1, "bond_lengths_ang": {"H": [1.01], "Si": [1.71, 1.71]}, "height_over_the_clean_face's_outermost_heavy_atom_ang": -0.3, "binding_energy_eV": {"r²SCAN": 403.41, "HSE06": 403.41, "PBEsol": 403.51}, "shifts": [{"from": "the substrate's own line", "eV": {"r²SCAN": 0.77, "HSE06": 0.75, "PBEsol": 0.69}, "initial-state_part_in_r²SCAN_eV": 0.21, "final-state_part_in_r²SCAN_eV": 0.56}], "in_r²SCAN": {"bader_charge_without_and_with_the_hole_e": [-1.97, -1.54], "correction_for_the_hole's_images_already_included_eV": 1.89}}], "agreement_of_the_functionals": {"shifts_whose_sign_they_agree_on": 6, "shifts_whose_sign_they_disagree_on": 0, "their_mean_span": "0.05 eV, or 6% of the shifts' mean size"}, "clean_face's_top_atoms'_binding_energies_in_r²SCAN_eV": ["N bonded to 3 Si, 0.0 Å deep: 404.16", "Si bonded to 3 N, 0.5 Å deep: 107.24", "N bonded to 2 Si, 0.2 Å deep: 401.74", "Si bonded to 4 N, 1.6 Å deep: 106.64", "N bonded to 3 Si, 1.7 Å deep: 402.12", "N bonded to 3 Si, 1.7 Å deep: 402.98"], "structure": {"about": "In Å, with z along the outward normal. The atoms with lines are numbered, and the rest of the species and the slab's nearest atoms follow.", "cell_ang": [[13.158, 0.0, 0.0], [-6.579, 11.395, 0.0], [0.0, 0.0, 22.0]], "atoms": ["O1 0.00 0.00 0.00", "C2 0.95 0.19 1.06", "C3 1.83 -1.03 1.17", "C4 0.16 0.47 2.33", "Si5 -0.32 0.77 -1.36", "N6 -2.01 0.98 -1.50", "H 1.23 -1.91 1.38", "H 2.38 -1.19 0.24", "H 2.55 -0.89 1.98", "H 1.57 1.06 0.82", "H -0.46 1.36 2.22", "H -0.49 -0.38 2.56", "H 0.84 0.62 3.17", "H -2.48 1.36 -0.68", "Si -2.98 1.02 -2.91", "N 0.15 0.01 -2.86", "N 0.40 2.41 -1.24", "N 2.86 1.02 -1.45", "N -3.99 2.40 -2.87", "N -4.05 -0.37 -2.94", "N -2.03 0.96 -4.36", "N 0.46 -2.48 -1.47", "Si 2.06 2.39 -1.69", "Si -0.30 0.79 -4.35", "Si 0.87 -1.59 -2.84", "Si -0.39 3.85 -1.72", "N -1.56 3.72 -2.94", "N 2.59 -1.39 -2.89", "N 4.52 -2.81 -1.43", "N 0.40 2.39 -4.36", "Si -4.52 -1.44 -1.70", "Si 3.28 0.18 -2.84", "Si -3.28 3.99 -2.84"]}, "run_times": ["the ground state of a slab in VASP, in PBEsol and then r²SCAN and then HSE06, with its answer to a field (135 atoms): 1,555 s on 16 vCPUs (AMD EPYC).", "a core hole of a slab in VASP, in PBEsol and then r²SCAN and then HSE06, 6 runs (135 atoms): 537 to 1,023 s each on 16 vCPUs (AMD EPYC, Intel Xeon)."]}